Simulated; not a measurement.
{"formula": "Nb2Co2InBi", "space_group": "I-42d", "property": "electric field gradients and quadrupole couplings", "method": {"name": "r²SCAN", "program": "dft", "known_error": "In our tests on 74 crystals, 83 quadrupole couplings of various elements lay typically 10% from the measured ones, and within 25% four times in five, though small ones can be far off."}, "notes": ["The gradients are for atoms at rest. Vzz is the tensor's principal value of largest size. A coupling is the size of eQVzz/h, for the isotope's tabulated quadrupole moment Q (Stone, IAEA, INDC(NDS)-0833, 2021, and for Bi arXiv:2503.19488). The gradients are calculated with harder PAW data than usual, which can change the gradients at elements other than Bi by about a tenth.", "Spin–orbit coupling is left out, which can move the gradients at and beside In and Bi. In our tests it moved some heavy elements' by next to nothing, and Bi's in Bi₂Se₃ by over half.", "The remaining notes are on the crystal's structure and ground state.", "r²SCAN puts the magnetic metals Cr, Fe and Co too low in energy beside many of their compounds, so one that has been made can seem unstable, most of all where that element is among its competing phases.", "In an intermetallic compound, boride, carbide or silicide of a transition metal, the gap in r²SCAN can be too wide as well as too narrow."], "caution": "Some of these results are doubtful; see the notes after them.", "structure": {"cell": {"a": 5.987, "c": 11.994}, "sites": [["Nb", "8c", 0, 0, 0.2446], ["Co", "8d", 0.2515, 0.25, 0.125], ["In", "4a", 0, 0, 0], ["Bi", "4b", 0, 0, 0.5]], "relaxed_in": "r²SCAN", "starting_structure": "a calculated one from the Open Quantum Materials Database"}, "values": {"sites": {"Nb": {"Vzz_1e21_V_per_m2": -3.08, "asymmetry": 0.98, "isotope": "93Nb", "quadrupole_coupling_size_MHz": 23.8, "highest_NQR_line_MHz": 3.64}, "Co": {"Vzz_1e21_V_per_m2": 2.57, "asymmetry": 0.93, "isotope": "59Co", "quadrupole_coupling_size_MHz": 26.1, "highest_NQR_line_MHz": 5.06}, "In": {"Vzz_1e21_V_per_m2": -1.68, "asymmetry": 0.0, "isotope": "115In", "quadrupole_coupling_size_MHz": 31.3, "highest_NQR_line_MHz": 5.22}, "Bi": {"Vzz_1e21_V_per_m2": 5.71, "asymmetry": 0.0, "Vzz_axis": "along c", "isotope": "209Bi", "quadrupole_coupling_size_MHz": 58.3, "highest_NQR_line_MHz": 9.71}}}, "ground_state": {"method": "r²SCAN", "program": "dft", "energy_above_hull_meV_per_atom": 58, "magnetic_order": "none"}, "notes_on_the_results": {"notes": ["By Löwdin's projections, Bi's p orbital along the axis of Vzz holds 1.19 electrons, and the two across it 1.19 each on average. These counts move charge from anions to cations, so they compare only between sites with like neighbours, and to about 0.03 electron. In our tests an imbalance of under 0.2 electron followed the gradient poorly.", "Where the asymmetry is near 1, Vzz's sign and axis say little."]}, "run_times": {"this_property": ["r²SCAN single point with electric field gradients (12 atoms, 200 k-points, 800 eV cutoff): 34 s on 4 vCPUs (AMD EPYC).", "r²SCAN single point (12 atoms, 200 k-points): 28 s on 4 vCPUs (AMD EPYC).", "Together these used 4.1 vCPU-minutes."]}}